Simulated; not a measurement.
{"material": "amorphous SiO₂/largely crystalline HfO₂ with an oxide layer of 75% La and 25% Nb", "family": "dipole layers between amorphous silica and largely crystalline hafnia", "design": {"dopant": "Nb", "codopant": "La", "share": 75}, "added_cations_1e14_per_cm2": {"La": 5.44, "Nb": 1.81}, "method": "Learned potentials made this structure. NEP89 quenched the two films, and PET-MAD relaxed them, and then, with every mass set to 25 u, melted the middle of the stack at 5000 K, held it at 3200 K for 4.5 ps, cooled it to 1400 K in 9 ps and then to 100 K, and relaxed it. r²SCAN at 500 eV (PAW, Γ point, dipole correction) then relaxed it for up to 12 steps, towards 0.12 eV/Å. Atoms tagged 0 stayed where the potentials put them, and those tagged 2 moved as one body. The undoped stacks' and crystalline oxides' values were calculated beforehand in the DFT code, with the same PAW files. A threshold shift is the vacuum step of a blank, which is the same stack with a layer of HfO₂, less this stack's.", "check_against_measurements": "This method missed its check: for six elements, differences between mean shifts were 0.32 V off, where 0.25 was allowed and predicting no change gives 0.44. That supports a large change's direction, and not its size. The other quantities are unchecked. No measured shift was compared for Nb.", "limits": "There is no silicon channel, gate metal or fixed charge, and the layer was put at the interface by hand. The potentials have no explicit long-range electrostatics. PET-MAD's energies favour large dipoles more than r²SCAN's do, so it probably exaggerates differences between layers. The slab's free faces can set its gap. The melt's height is fixed by an assumed volume for each oxide, which the added thickness mostly repeats.", "note": "This is one small glass. Its step scatters from glass to glass by 0.6 to 1.2 V, depending on the layer, so only the mean of many is a prediction. A state's shares are as the DFT code divides it among the atoms, and another division would give other shares.", "zero_of_the_shifts": "The blank only adds HfO₂ to HfO₂, which should shift nothing, yet its vacuum step lies 0.26 ± 0.05 V from that of the stack with no layer, for an unknown cause. So the zero of these shifts is unsure by about that much, and those from the blank were mostly more negative than the measured ones.", "threshold_shift_of_all_cells_V": {"mean": -0.548, "standard_error": 0.065, "cells": 128, "mean_from_the_stack_with_no_layer": -0.283}, "r2SCAN": {"vacuum_step_hafnia_less_silica_eV": -1.539, "slab_gap_eV": 3.199, "highest_filled_state_shares": {"O": 0.94, "Si": 0.01, "Hf": 0.01, "La": 0.04, "Nb": 0.01}, "lowest_empty_state_shares": {"O": 0.33, "Si": 0.0, "Hf": 0.06, "La": 0.01, "Nb": 0.59}, "threshold_shift_V": 0.791, "largest_force_left_eV_per_angstrom": 0.074, "dopants": {"La": {"effective_coordination_number": 5.63, "oxygen_bond_angstrom": 2.428, "share_of_its_oxygens_on_Si": 0.44, "share_of_its_oxygens_on_Hf": 0.56}, "Nb": {"effective_coordination_number": 5.29, "oxygen_bond_angstrom": 1.956, "share_of_its_oxygens_on_Si": 0.25, "share_of_its_oxygens_on_Hf": 0.67}}, "Si_O_Si_bridges": 41, "oxygens_on_one_Si": 14, "O_O_bonds": 0}, "structure_from_the_learned_potentials": {"cell_angstrom": [10.5, 10.5, 29.0], "elements": "O Si Si O Si Si O O O O O O O O Si Si O Si O O Si O Si O O O O O O O O O Si Si Si Si O Si O O O O O O O O O Si Si Si O O Si O Si Si Si O O Si O Si O O O O O O O O Si O O O O Hf O Hf Hf O O Hf O O Hf O O O O O O O O O Hf O O O O Hf Hf O Hf Hf Hf O O Hf O Hf O O Hf Hf Hf O Hf O Hf Hf O Hf O O O O O O O O O O O O Hf O O Hf O O Hf Hf O O O O La O La La La O O O Nb La La O O Nb O O O O O O", "tags": "0011110101001001111010101000011110000011100111111000010001011110000010012121122121112112222211121212122112222122222112121111111221211112222112121111111111111111111111", "positions_angstrom": [[3.792, 8.636, 7.424], [7.759, 6.128, 5.691], [0.161, 1.468, 9.163], [7.427, 7.922, 10.336], [0.217, 8.774, 8.773], [2.21, 9.631, 10.865], [2.529, 9.743, 5.495], [4.336, 4.842, 9.612], [0.84, 8.974, 7.298], [9.769, 7.471, 8.648], [9.82, 1.981, 7.827], [0.315, 0.647, 5.807], [1.296, 8.514, 10.017], [5.934, 2.507, 5.401], [5.158, 8.145, 8.166], [0.183, 1.412, 11.974], [9.551, 6.464, 17.96], [3.078, 1.186, 8.874], [9.486, 0.852, 12.914], [5.305, 6.587, 7.783], [9.494, 10.456, 14.275], [7.894, 6.068, 7.302], [5.485, 4.176, 10.616], [7.062, 10.428, 5.355], [6.068, 2.79, 9.859], [6.581, 5.103, 5.243], [7.075, 1.338, 7.553], [5.059, 8.904, 5.118], [7.426, 7.683, 5.282], [5.026, 8.439, 9.713], [3.011, 8.656, 11.854], [6.48, 0.111, 9.856], [7.847, 6.383, 10.861], [0.003, 4.905, 5.83], [1.467, 10.311, 6.58], [2.9, 5.617, 5.624], [6.392, 8.9, 7.423], [5.436, 4.038, 5.708], [4.842, 3.848, 12.071], [5.881, 9.144, 12.091], [8.67, 6.655, 12.219], [0.161, 3.307, 5.677], [8.515, 2.015, 5.504], [6.555, 5.375, 10.907], [1.174, 0.082, 11.683], [9.983, 1.898, 10.566], [1.76, 2.055, 9.522], [9.71, 5.117, 16.982], [6.11, 1.419, 8.898], [7.073, 1.446, 5.935], [10.377, 5.223, 7.429], [4.625, 1.343, 8.132], [3.629, 8.592, 5.788], [8.756, 5.478, 9.776], [6.535, 8.962, 5.784], [9.963, 1.967, 6.207], [4.356, 5.309, 8.048], [1.067, 2.247, 16.717], [9.2, 5.596, 5.109], [4.61, 3.659, 13.705], [3.24, 0.002, 9.967], [6.27, 9.103, 10.537], [10.328, 10.336, 9.119], [1.372, 5.433, 5.156], [4.016, 4.548, 5.037], [2.956, 5.472, 7.25], [5.168, 4.098, 7.324], [2.117, 0.875, 7.654], [0.922, 2.605, 12.71], [3.246, 7.139, 5.217], [9.157, 5.873, 8.282], [3.721, 4.785, 14.524], [4.248, 7.353, 23.963], [7.625, 1.034, 19.696], [0.75, 10.167, 23.918], [6.015, 10.33, 19.815], [4.353, 1.077, 20.072], [0.75, 3.547, 22.428], [4.25, 8.799, 22.441], [2.693, 8.01, 14.27], [6.002, 4.962, 21.946], [2.407, 5.222, 19.815], [5.598, 1.419, 17.651], [2.304, 6.583, 18.199], [4.249, 3.546, 22.43], [5.259, 9.346, 14.551], [2.443, 9.195, 18.268], [6.002, 10.212, 21.956], [0.749, 4.913, 23.903], [7.747, 10.166, 23.917], [7.752, 4.914, 23.903], [2.5, 4.961, 21.947], [4.176, 6.303, 19.92], [5.945, 9.053, 18.246], [2.572, 10.404, 19.907], [7.747, 2.109, 23.959], [7.79, 6.4, 19.823], [7.747, 7.354, 23.961], [8.316, 4.628, 16.367], [5.998, 6.209, 23.533], [5.995, 5.19, 19.796], [4.247, 2.107, 23.961], [0.75, 8.8, 22.443], [1.651, 0.027, 16.578], [4.208, 7.687, 18.402], [2.5, 2.432, 22.146], [9.5, 7.686, 22.151], [7.749, 8.8, 22.442], [9.498, 10.213, 21.961], [4.227, 2.548, 18.691], [5.998, 7.686, 22.15], [2.499, 10.213, 21.959], [9.499, 6.207, 23.533], [9.498, 0.965, 23.542], [2.499, 6.208, 23.533], [0.768, 9.078, 20.263], [9.436, 5.221, 19.909], [0.749, 2.109, 23.958], [9.412, 10.46, 19.818], [5.999, 0.961, 23.54], [0.644, 5.2, 16.29], [0.695, 7.871, 18.564], [4.03, 7.029, 16.454], [4.201, 9.016, 20.247], [0.753, 3.778, 20.278], [1.03, 8.267, 16.476], [9.738, 1.341, 18.274], [9.498, 2.434, 22.147], [4.253, 10.165, 23.915], [2.54, 1.231, 18.301], [4.25, 4.912, 23.903], [5.711, 3.971, 18.159], [7.978, 10.483, 14.877], [7.749, 3.874, 20.174], [2.1, 6.741, 15.762], [9.5, 4.961, 21.945], [5.997, 2.433, 22.147], [7.748, 3.548, 22.428], [2.5, 7.687, 22.151], [9.431, 9.037, 18.355], [7.651, 7.813, 18.23], [2.499, 0.964, 23.541], [7.709, 9.081, 20.287], [0.749, 7.353, 23.962], [9.739, 8.886, 13.776], [5.949, 6.533, 18.203], [7.494, 8.247, 14.051], [3.236, 0.262, 15.696], [1.64, 3.421, 14.608], [5.345, 1.029, 15.242], [7.732, 2.585, 17.927], [3.77, 2.288, 13.95], [4.312, 3.798, 20.325], [5.977, 3.488, 14.587], [4.324, 8.306, 13.377], [5.876, 5.563, 15.918], [0.58, 7.417, 12.66], [9.87, 3.992, 18.244], [5.405, 6.858, 13.647], [0.846, 2.447, 18.601], [0.64, 6.363, 20.043], [1.217, 5.923, 14.014], [2.529, 3.76, 18.412], [0.235, 0.334, 15.212], [0.822, 1.105, 20.075], [7.46, 7.465, 16.251]]}, "structure_after_r2SCAN": {"cell_angstrom": [10.5, 10.5, 29.0], "elements": "O Si Si O Si Si O O O O O O O O Si Si O Si O O Si O Si O O O O O O O O O Si Si Si Si O Si O O O O O O O O O Si Si Si O O Si O Si Si Si O O Si O Si O O O O O O O O Si O O O O Hf O Hf Hf O O Hf O O Hf O O O O O O O O O Hf O O O O Hf Hf O Hf Hf Hf O O Hf O Hf O O Hf Hf Hf O Hf O Hf Hf O Hf O O O O O O O O O O O O Hf O O Hf O O Hf Hf O O O O La O La La La O O O Nb La La O O Nb O O O O O O", "tags": "0011110101001001111010101000011110000011100111111000010001011110000010012121122121112112222211121212122112222122222112121111111221211112222112121111111111111111111111", "positions_angstrom": [[3.792, 8.636, 7.424], [7.759, 6.128, 5.691], [0.167, 1.453, 9.143], [7.426, 7.874, 10.387], [0.211, 8.763, 8.764], [2.201, 9.603, 10.84], [2.529, 9.743, 5.495], [4.299, 4.81, 9.595], [0.84, 8.974, 7.298], [9.751, 7.466, 8.648], [9.82, 1.981, 7.827], [0.315, 0.647, 5.807], [1.304, 8.476, 9.981], [5.934, 2.507, 5.401], [5.158, 8.145, 8.166], [0.122, 1.345, 11.892], [9.497, 6.126, 17.761], [3.079, 1.178, 8.875], [9.426, 0.771, 12.817], [5.305, 6.587, 7.783], [9.467, 10.253, 14.085], [7.894, 6.068, 7.302], [5.465, 4.126, 10.564], [7.062, 10.428, 5.355], [6.08, 2.762, 9.827], [6.581, 5.103, 5.243], [7.075, 1.338, 7.553], [5.059, 8.904, 5.118], [7.426, 7.683, 5.282], [5.038, 8.407, 9.719], [3.016, 8.636, 11.815], [6.482, 0.077, 9.847], [7.817, 6.303, 10.839], [0.003, 4.905, 5.83], [1.467, 10.311, 6.58], [2.9, 5.617, 5.624], [6.392, 8.9, 7.423], [5.436, 4.038, 5.708], [4.803, 3.756, 11.991], [5.872, 9.14, 12.101], [8.643, 6.474, 12.202], [0.161, 3.307, 5.677], [8.515, 2.015, 5.504], [6.517, 5.327, 10.848], [1.146, 0.053, 11.619], [9.928, 1.874, 10.509], [1.759, 2.042, 9.525], [9.66, 4.79, 16.78], [6.112, 1.388, 8.891], [7.073, 1.446, 5.935], [10.377, 5.223, 7.429], [4.625, 1.343, 8.132], [3.629, 8.592, 5.788], [8.749, 5.44, 9.755], [6.535, 8.962, 5.784], [9.963, 1.967, 6.207], [4.356, 5.309, 8.048], [1.013, 1.905, 16.537], [9.2, 5.596, 5.109], [4.594, 3.432, 13.587], [3.236, -0.03, 9.938], [6.273, 9.076, 10.548], [10.327, 10.321, 9.106], [1.372, 5.433, 5.156], [4.016, 4.548, 5.037], [2.956, 5.472, 7.25], [5.168, 4.098, 7.324], [2.117, 0.875, 7.654], [0.865, 2.548, 12.598], [3.246, 7.139, 5.217], [9.157, 5.873, 8.282], [3.729, 4.519, 14.49], [4.194, 6.979, 23.736], [7.575, 0.681, 19.482], [0.697, 9.793, 23.691], [5.963, 9.999, 19.597], [4.307, 0.731, 19.846], [0.696, 3.174, 22.201], [4.197, 8.425, 22.214], [2.67, 7.731, 14.126], [5.948, 4.588, 21.719], [2.364, 4.872, 19.582], [5.559, 1.098, 17.416], [2.259, 6.236, 17.981], [4.195, 3.173, 22.203], [5.26, 9.015, 14.569], [2.423, 8.858, 18.046], [5.948, 9.838, 21.729], [0.695, 4.539, 23.676], [7.694, 9.793, 23.69], [7.698, 4.54, 23.676], [2.446, 4.587, 21.72], [4.123, 5.946, 19.712], [5.895, 8.724, 18.044], [2.528, 10.05, 19.689], [7.693, 1.735, 23.732], [7.755, 6.052, 19.644], [7.693, 6.98, 23.734], [8.265, 4.298, 16.173], [5.945, 5.835, 23.306], [5.948, 4.843, 19.584], [4.194, 1.733, 23.734], [0.696, 8.427, 22.216], [1.645, -0.298, 16.362], [4.177, 7.364, 18.213], [2.446, 2.059, 21.919], [9.446, 7.312, 21.924], [7.696, 8.426, 22.215], [9.444, 9.839, 21.734], [4.181, 2.208, 18.463], [5.945, 7.312, 21.923], [2.445, 9.84, 21.732], [9.445, 5.834, 23.306], [9.444, 0.592, 23.315], [2.445, 5.835, 23.306], [0.736, 8.715, 20.039], [9.389, 4.874, 19.695], [0.696, 1.735, 23.73], [9.362, 10.116, 19.598], [5.945, 0.588, 23.313], [0.59, 4.892, 16.088], [0.652, 7.523, 18.34], [4.02, 6.761, 16.28], [4.154, 8.665, 20.04], [0.714, 3.41, 20.057], [0.989, 7.937, 16.269], [9.676, 1.007, 18.08], [9.445, 2.06, 21.92], [4.2, 9.791, 23.688], [2.486, 0.898, 18.11], [4.197, 4.539, 23.676], [5.654, 3.656, 17.94], [7.974, 10.261, 14.746], [7.703, 3.517, 19.941], [2.098, 6.424, 15.578], [9.446, 4.587, 21.718], [5.944, 2.06, 21.92], [7.694, 3.174, 22.201], [2.446, 7.313, 21.924], [9.392, 8.701, 18.149], [7.611, 7.485, 18.068], [2.446, 0.59, 23.314], [7.655, 8.725, 20.061], [0.696, 6.979, 23.735], [9.693, 8.724, 13.5], [5.92, 6.215, 18.038], [7.493, 8.001, 13.939], [3.202, 0.032, 15.469], [1.636, 3.141, 14.509], [5.368, 0.761, 14.995], [7.686, 2.258, 17.711], [3.771, 2.05, 13.742], [4.262, 3.437, 20.103], [5.975, 3.212, 14.432], [4.312, 8.117, 13.29], [5.866, 5.266, 15.769], [0.591, 7.175, 12.495], [9.839, 3.659, 18.026], [5.377, 6.647, 13.4], [0.793, 2.093, 18.404], [0.593, 6.005, 19.826], [1.227, 5.651, 13.832], [2.493, 3.425, 18.171], [0.239, 0.054, 15.008], [0.772, 0.744, 19.87], [7.45, 7.146, 16.092]]}, "run_times": ["melt and quench of 2 cells with the learned potential PET-MAD, 64 runs (166 atoms): 2,450 to 6,468 s each on 4 vCPUs (AMD EPYC, Intel Xeon).", "r²SCAN relaxation, 128 runs (166 atoms): 124 to 1,191 s each on 16 vCPUs (AMD EPYC, Intel Xeon).", "HSE06 single point, 4 runs (166 atoms): 526 to 824 s each on 16 vCPUs (AMD EPYC, Intel Xeon)."]}